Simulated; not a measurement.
{"formula": "MgTi5Ir6", "space_group": "Immm", "property": "Bader charges", "method": {"name": "r²SCAN, with Bader's analysis of the density", "program": "our DFT code", "known_error": "In our tests on over 100 crystals, our DFT code's and VASP's mean charges of an element differed by 0.01 e in the median, and by about 0.3 e at most, in perchlorates, where our DFT code's match a calculation with all the electrons."}, "notes": ["Sites are numbered by element in the order of the structure's list, and are given only where an element's atoms differ by 0.05 e or more.", "A Bader charge is not an oxidation state: in a salt it's usually smaller, and in an alloy it also counts how the atoms share the space.", "Our own script averages the atoms' charges, and gives any maximum of the density on a bond between two like atoms of a non-metal or metalloid to those atoms.", "Electrons between the atoms, as in an electride, count as an atom's unless the density has a maximum there.", "The values leave out spin–orbit coupling."], "structure": {"cell": {"a": 4.189, "b": 6.823, "c": 12.502}, "sites": [["Mg", "2a", 0, 0, 0], ["Ti", "2d", 0.5, 0, 0.5], ["Ti", "4i", 0, 0, 0.3273], ["Ti", "4j", 0.5, 0, 0.1585], ["Ir", "4h", 0, 0.2339, 0.5], ["Ir", "8l", 0, 0.26, 0.1691]], "relaxed_in": "r²SCAN", "starting_structure": "a calculated one from the Alexandria database"}, "values": {"mean_charges_e": {"Mg": 1.61, "Ti": 1.57, "Ir": -1.58}, "charges_of_unlike_sites_e": {"Ir1": -1.62, "Ir2": -1.56}, "mean_basin_volumes_Å3": {"Mg": 4.9, "Ti": 8.8, "Ir": 21.6}}, "ground_state": {"method": "r²SCAN", "program": "our DFT code", "energy_above_hull_meV_per_atom": 31, "magnetic_order": "none"}, "run_times": {"this_property": ["Our DFT code, r²SCAN single point with Bader charges (12 atoms, 480 k-points): 56 s on 4 vCPUs (Intel Xeon)."]}}